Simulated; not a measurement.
{"formula": "K2LaBiO4", "space_group": "P2/m", "property": "electric field gradients and quadrupole couplings", "method": {"name": "r²SCAN", "program": "dft", "known_error": "In our tests on 74 crystals, 83 quadrupole couplings of various elements lay typically 10% from the measured ones, and within 25% four times in five, though small ones can be far off."}, "notes": ["The gradients are for atoms at rest. Vzz is the tensor's principal value of largest size. A coupling is the size of eQVzz/h, for the isotope's tabulated quadrupole moment Q (Stone, IAEA, INDC(NDS)-0833, 2021, and for Bi arXiv:2503.19488). A site's number counts its element's sites in the structure's order. The gradients are calculated with harder PAW data than usual, which can change the gradients at elements other than Bi by about a tenth.", "Spin–orbit coupling is left out, which can move the gradients at and beside Bi. In our tests it moved some heavy elements' by next to nothing, and Bi's in Bi₂Se₃ by over half.", "The remaining notes are on the crystal's structure and ground state.", "With spin–orbit coupling a gap in r²SCAN is usually too narrow, so it needn't be nearer the real one than the gap without."], "values": {"sites": {"K1": {"Vzz_1e21_V_per_m2": -2.08, "asymmetry": 0.02, "isotope": "39K", "quadrupole_coupling_size_MHz": 3.04, "highest_NQR_line_MHz": 1.52}, "K2": {"Vzz_1e21_V_per_m2": -2.71, "asymmetry": 0.13, "isotope": "39K", "quadrupole_coupling_size_MHz": 3.95, "highest_NQR_line_MHz": 1.98}, "La": {"Vzz_1e21_V_per_m2": 17.8, "asymmetry": 0.15, "isotope": "139La", "quadrupole_coupling_size_MHz": 88.6, "highest_NQR_line_MHz": 18.9}, "Bi": {"Vzz_1e21_V_per_m2": 7.41, "asymmetry": 0.59, "Vzz_axis": "at 89° to its shortest bond (to O)", "isotope": "209Bi", "quadrupole_coupling_size_MHz": 75.6, "highest_NQR_line_MHz": 12.2}, "O1": {"Vzz_1e21_V_per_m2": 4.51, "asymmetry": 0.29, "isotope": "17O", "quadrupole_coupling_size_MHz": 2.79, "highest_NQR_line_MHz": 0.823}, "O2": {"Vzz_1e21_V_per_m2": -4.58, "asymmetry": 0.43, "isotope": "17O", "quadrupole_coupling_size_MHz": 2.84, "highest_NQR_line_MHz": 0.823}}}, "structure": {"cell": {"a": 6.297, "b": 3.659, "c": 6.573, "beta": 108.6}, "sites": [["K", "1a", 0, 0, 0], ["K", "1e", 0.5, 0.5, 0], ["La", "1f", 0, 0.5, 0.5], ["Bi", "1g", 0.5, 0, 0.5], ["O", "2m", 0.2335, 0, 0.6963], ["O", "2n", 0.2665, 0.5, 0.2989]], "relaxed_in": "r²SCAN", "starting_structure": "a calculated one from the Alexandria database"}, "ground_state": {"method": "r²SCAN", "program": "dft", "energy_above_hull_meV_per_atom": 57, "magnetic_order": "none"}, "notes_on_the_results": {"notes": ["By Löwdin's projections, Bi's p orbital along the axis of Vzz holds 0.58 electrons, and the two across it 0.58 each on average. These counts move charge from anions to cations, so they compare only between sites with like neighbours, and to about 0.03 electron. In our tests an imbalance of under 0.2 electron followed the gradient poorly.", "The remaining notes are on the crystal's structure and ground state.", "Without spin–orbit coupling, a wide gap in r²SCAN of an oxide of Bi is typically within about 10% of the measured edge of absorption."]}, "run_times": {"this_property": ["r²SCAN single point with electric field gradients (8 atoms, 250 k-points, 800 eV cutoff): 44 s on 4 vCPUs (Intel Xeon).", "r²SCAN single point (8 atoms, 250 k-points): 26 s on 4 vCPUs (Intel Xeon).", "Together these used 4.7 vCPU-minutes."]}}